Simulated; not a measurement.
{"formula": "In8SnBi6", "space_group": "R-3", "property": "Mössbauer parameters", "of": {"nucleus": "119Sn"}, "method": {"name": "r²SCAN+rVV10", "program": "dft", "known_error": "In our tests its isomer shifts missed 27 measured ones by 0.12 mm/s on average, and its splittings were typically a quarter off, and too large for tin(II)."}, "notes": ["The parameters are for atoms at rest. Velocities are for the γ ray of 23.87 keV. The splitting has the sign of eQVzz, for the excited level's tabulated quadrupole moment Q of −132 mb (Stone, IAEA, INDC(NDS)-0833, 2021).", "The isomer shift is against CaSnO₃ or SnO₂, from the density at the nucleus by a straight line that is fitted to the measured shifts of 27 sites. How well it ranks similar crystals hasn't been tested.", "Spin–orbit coupling is left out, which can move the gradients at and beside In, Sn and Bi. In our tests it moved some heavy elements' by next to nothing, and Bi's in Bi₂Se₃ by over half."], "values": {"sites": {"Sn": {"isomer_shift_mm_per_s": 2.82, "quadrupole_splitting_mm_per_s": -0.33, "Vzz_1e21_V_per_m2": 3.94, "asymmetry": 0, "Vzz_axis": "along c"}}}, "structure": {"cell": {"a": 8.039, "c": 25.135}, "sites": [["In", "6c", 0, 0, 0.3338], ["In", "18f", 0.0006, 0.3343, 0.2017], ["Sn", "3a", 0, 0, 0], ["Bi", "18f", -0.0013, 0.3307, 0.0687]], "relaxed_in": "r²SCAN+rVV10", "starting_structure": "a calculated one from the Alexandria database"}, "ground_state": {"method": "r²SCAN+rVV10", "program": "dft", "energy_above_hull_meV_per_atom": 78, "magnetic_order": "none"}, "notes_on_the_results": {"notes": ["By Löwdin's projections, Sn's valence shell holds 1.69 s and 2.30 p electrons, of which the p orbital along the axis of Vzz holds 0.74 electrons, and the two across it 0.78 each on average. These counts move charge from anions to cations, so they compare only between sites with like neighbours, and to about 0.03 electron. In our tests an imbalance of under 0.2 electron followed the gradient poorly. In a few test crystals an s electron was worth about +3.6 mm/s of shift, and a p electron −0.4."]}, "run_times": {"this_property": ["r²SCAN+rVV10 single point with electric field gradients, 2 runs (15 atoms): 30 s (200 k-points) and 42 s (448 k-points) on 16 vCPUs (Intel Xeon).", "r²SCAN+rVV10 single point (15 atoms, 200 k-points): 46 s on 16 vCPUs (Intel Xeon).", "Together these used 31 vCPU-minutes."]}}